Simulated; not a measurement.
{"formula": "Cu2MgSiS4", "space_group": "Pmn2_1", "property": "point defect", "of": {"defect": "interstitial H"}, "method": {"name": "r²SCAN supercell at one k-point, searched from several starting structures in PBEsol, corrected for its size, and set against HSE06's band edges", "program": "VASP 6.6.1, with our DFT code for the band edges and the permittivity, and pydefect 0.10.1 for the correction", "known_error": "Hydrogen's levels were 0.07 eV from measured ones on average in eight semiconductors, though in wide gaps it came out deep where a shallow state is also seen; formation energies were 0.5 eV off for Schottky and Frenkel pairs, nearly all in halides, and a like calculation of neutral oxygen vacancies was 0.8 eV off."}, "notes": ["Charges from +1 to −1 were calculated, in a supercell of 64 atoms whose images lie 11.7 Å apart. There, at one mean-value k-point, away from Γ, VASP relaxed twelve defect structures with PBEsol, and then, with r²SCAN, the best at each charge that the defect held. A relaxation stops, often at its first step in the second functional, once it is predicted to gain under 4 meV more in the first or 8 meV in the second, and that gain is counted. One that runs out of steps may have up to 50 meV left. The size correction (after Kumagai and Oba) uses a static permittivity of 7.8 to 8.3 by axis.", "H₂ is taken as no richer than at 1000 K and 1 bar, and all else is at 0 K. Steam and hydrogen's other gaseous compounds are counted only as solids at 0 K, so in a crystal that hydrogen reduces easily the true formation energy is higher.", "Only its likeliest places were calculated, so a lower one may have been missed. Only the nearest neighbours are listed, so longer bonds may be left out. HSE06 often makes so wide a gap too narrow, by a few tenths of an eV or, in the widest, by over 2 eV, so levels may lie further from one edge or both than is given, and one just inside the true gap may be missed. The edges' error also passes into the formation energies of charged states, and of those with a shallow or localised carrier.", "The remaining notes are on the crystal's structure and ground state.", "r²SCAN puts Cu's and Ag's filled d levels too high, so such a compound's gap is typically 0.6 to 1.1 eV too narrow, and can close."], "structure": {"cell": {"a": 7.543, "b": 6.406, "c": 6.17}, "sites": [["Cu", "4b", 0.2479, 0.1766, 0], ["Mg", "2a", 0, 0.3439, 0.4897], ["Si", "2a", 0, 0.678, 0.9919], ["S", "2a", 0, 0.3587, 0.889], ["S", "2a", 0, 0.6953, 0.3389], ["S", "4b", 0.2284, 0.8379, 0.8691]], "relaxed_in": "r²SCAN", "starting_structure": "a measured one from the Crystallography Open Database"}, "values": {"host_band_gap_eV": 3.06, "stable_charges": [1, -1], "transition_levels": [{"charges": "+1/-1", "above_valence_band_eV": 1.25, "below_conduction_band_eV": 1.81}], "formation_energy_with_fermi_level_at_valence_band_top_eV": {"+1": 0.84, "-1": 3.35}, "formation_energy_with_fermi_level_in_mid_gap_eV": 1.81, "growth_for_these_energies": {"favours_the_defect": "most", "chemical_potentials_from_elements_at_0_K_eV": {"H": -0.71}, "in_equilibrium_with": ["H₂ gas at 1000 K and 1 bar"]}}, "ground_state": {"method": "r²SCAN", "program": "our DFT code", "energy_above_hull_meV_per_atom": 2, "magnetic_order": "none"}, "notes_on_the_results": {"notes": ["Aligned by the mean electrostatic potential, HSE06's valence-band top lies 0.77 eV below r²SCAN's, and its conduction-band bottom 0.07 eV above r²SCAN's, whose gap is 2.22 eV with the supercell's settings. Unless it is said below, a deep level stays put while those edges move, so its depth changes by that edge's shift.", "The level (+1/−1) takes more than one electron at once (negative U), and there the charge 0 lies 0.32 eV higher with its hole self-trapped (and its self-interaction taken out).", "At a charge of +1, it has 1 S at 1.39 Å, and one Cu atom has moved 0.7 Å away from it. At a charge of −1, it has 1 Si at 1.53 Å and 1 Mg at 2.06 Å.", "The following capture's numbers are only for information, and aren't settled, since one of its two states is never stable. At a charge of 0 the defect can capture an electron from the conduction-band bottom, which frees 2.13 eV. The atoms then move, by 6.7 amu^½ Å in mass-weighted distance, and give 0.98 eV to phonons, so the emission peaks at 1.15 eV. Of that relaxation, 0.06 eV is the correction for the cell's size, mostly for the ions' polarisation beyond it. The motion and its forces are only those within the cell. By the forces that set off that motion, the phonons' mean energy is 55 meV, and so the Huang–Rhys factor is 18. That makes the band 0.55 eV wide at half its height in the cold, and 0.62 eV at 300 K. The two states' parabolas cross 0.34 eV up, which is the classical barrier to capture without light. Any error in HSE06's gap passes into these energies. This capture is at the level (0/−1), 0.94 eV above the valence-band top and 2.13 eV below the conduction-band bottom. That isn't among the levels above, since the state at a charge of 0 misses being stable by 0.32 eV where it comes nearest. In that state the hole traps itself. 56% of its orbital is on one Cu, with 10% on one H nearby. The Cu's 4 bonds to S, of 2.28 to 2.33 Å, lengthen by between 0.02 and 0.31 Å. The Cu moves 0.48 Å relative to those neighbours. A bond breaks between one H and one Si, which part from 1.53 to 2.59 Å.", "With the Fermi level at the valence-band top, the formation energy is 2.41 eV at a charge of 0. By these runs that charge is never stable."]}, "run_times": {"this_property": ["Our DFT code, r²SCAN single point (16 atoms, 36 k-points): 9 s on 4 vCPUs (AMD EPYC).", "Our DFT code, HSE06 single point with band energies (16 atoms, 36 k-points, bands at 3 k-points): 84 s on 16 vCPUs (AMD EPYC).", "Our DFT code, r²SCAN single point with band energies (16 atoms, 64 k-points, bands at 4 k-points): 11 s on 4 vCPUs (AMD EPYC).", "Our DFT code, r²SCAN DFPT Γ-point phonons, permittivity and Born charges with their ground state (16 atoms, 54 k-points, further k-points of its own for the field's response): 63 s on 16 vCPUs (AMD EPYC).", "pydefect, finite-size charge corrections, 19 runs: 2 to 3 s each on 4 vCPUs (AMD EPYC), summing to 47 s.", "Its runs, timed or not, include those on the perfect crystal, and any on an element, but not those behind its hull of competing phases."]}}